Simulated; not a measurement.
{"formula": "Ti2FePt", "space_group": "P4/mmm", "property": "magnetocrystalline anisotropy and orbital moments", "method": {"name": "r²SCAN with spin–orbit coupling, in the projected form, by second variation, summed by tetrahedra", "program": "dft", "known_error": "On 20 ferromagnetic metals in our tests, given their measured structures and orders, it had the measured easy direction for 16 and the anisotropy constant within a factor of two for 10, but another order can reverse its sign. r²SCAN has no unique form for spins that can tilt. On 60 random magnets with small cells, in the DFT code but with smearing, older PAW data and coarser k-meshes, the spin–orbit part in its multicollinear form, which we trust less, differed from the projected form's by a median of 21%, and had the other sign for 6. In the projected form, second variation came within 10% of self-consistent runs for 56 of the 58 of those that had both."}, "notes": ["The anisotropy is for 0 K, and includes the dipolar energy. We haven't tested the orbital moments against measurements.", "The remaining notes are on the crystal's structure and ground state.", "r²SCAN puts the magnetic metals Cr, Fe and Co too low in energy beside many of their compounds, so one that has been made can seem unstable, most of all where that element is among its competing phases.", "r²SCAN can give a metal moments that are too large, or that the real one lacks, and can choose the wrong order."], "caution": "Some of these results are doubtful; see the notes after them.", "structure": {"cell": {"a": 3.034, "c": 6.354}, "sites": [["Ti", "2g", 0, 0, 0.2303], ["Fe", "1c", 0.5, 0.5, 0], ["Pt", "1d", 0.5, 0.5, 0.5]], "relaxed_in": "r²SCAN", "starting_structure": "a calculated one from the Alexandria database"}, "values": {"anisotropy_constant_MJ_per_m3": -0.071, "anisotropy_energy_meV_per_magnetic_atom": -0.026, "easy_plane_at_right_angles_to": "c", "direction_is_clear_of_the_k_point_error": false, "orbital_moments_μB": {"spins along c": {"Fe": 0.031}, "spins along a": {"Fe": 0.036}}}, "ground_state": {"method": "r²SCAN", "program": "dft", "energy_above_hull_meV_per_atom": 40, "magnetic_order": "antiferromagnetic"}, "notes_on_the_results": {"notes": ["In the calculated order, spins are parallel out to 6.07 Å, and opposed in all of the Fe–Fe pairs at 6.35 Å and in none at 6.79 Å. The real crystal's pattern can be another.", "Spin–orbit coupling is added to the collinear state by second variation. In r²SCAN the spin moments within atomic spheres are Ti ±0.54, Fe ±2.06 μB. The magnetic atoms are taken to be those of Fe.", "The spins come out lying in the plane at right angles to c. Along c they cost 0.026 meV per magnetic atom more, so K = −0.071 MJ/m³, to within about 0.113 from the k-points and how they are summed. K is too near its error, so which direction is easier isn't settled.", "In meV per magnetic atom, the energy along a less that along c is made of −0.0161 from spin–orbit coupling in second variation with smearing, +0.0111 from removing the smearing and −0.0208 from the dipolar fields between the atoms (without a sample's shape). Half the change in each element's spin–orbit energy is Ti +0.0240, Fe +0.0000, Pt −0.0165. That splits what two elements cause together equally between them, and would add up to the first part if second order were exact. Here the shares add up to +0.0076, which is far from it, so they are at best a rough guide to which element causes the anisotropy.", "Orbital moments are means over a site's atoms, projected on orthogonalised (Löwdin) atomic orbitals, in second variation, and positive where parallel to the atom's spin.", "The elements' parts nearly cancel, so second variation may be far off a self-consistent result.", "The dipolar part is summed over the spin density of the run without spin–orbit coupling. It leaves out each atom's field on itself, taking an atom to be all the points that lie nearest to it.", "In its projected form, r²SCAN sees the spin density only along the direction that is being tested, so a tilt of the spins away from that direction has no exchange field.", "By the DFT code's own check, second variation's spin–orbit part may be off even in sign, through terms of higher order in the coupling or too coarse a k-mesh.", "The finest k-mesh has 7,776 points. The directions' energies are summed on it by tetrahedra, which have no smearing but converge more slowly with the k-mesh. The density, the spin and orbital moments and the elements' shares have a Gaussian smearing of 0.1 eV. The PAW data and the cutoff, of 627 eV, are the defaults of the DFT code."]}, "run_times": {"this_property": ["r²SCAN single point (8 atoms, 288 k-points, spin-polarised): 54 s on 4 vCPUs (Intel Xeon).", "NumPy and SciPy, dipolar sum over the spin density: 10 s on 4 vCPUs (Intel Xeon).", "r²SCAN single point with force-theorem magnetic anisotropy, continued from the converged state, 2 runs (8 atoms, 288 k-points, spin-polarised): 6.3 min (2,304-point k-mesh for the non-self-consistent bands) and 13 min (7,776-point k-mesh for the non-self-consistent bands) on 4 vCPUs (Intel Xeon).", "Together these used 80 vCPU-minutes."]}}